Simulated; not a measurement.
{"formula": "SrC2", "space_group": "I4/mmm", "property": "Seebeck coefficient against doping and temperature", "of": {"carriers": "electrons"}, "method": {"name": "Boltzmann equation at a constant relaxation time, on HSE06's bands with spin–orbit coupling, as our own script fitted them to its levels and r²SCAN's", "program": "The DFT code and BoltzTraP2 26.3.1", "known_error": "In our only tests with gaps over 1 eV in r²SCAN, on three oxides and TiCoSb, whose gaps reach 2.2 eV, it fell short of all 14 measured coefficients, typically by a third."}, "notes": ["BoltzTraP2 interpolated the bands from 269 k-points that symmetry leaves distinct, and misses further points near the edges by about 2 meV.", "Each mass is that of one parabolic band with as many electrons and the same conductivity or Seebeck coefficient.", "The values without an axis are for grains of all orientations side by side.", "While one sign of carrier conducts, the coefficient depends on how the relaxation time changes with energy, and not on its length. The second set of values has scattering in proportion to the density of states, which in doped crystals missed measurements by more, nearly always falling short, and sometimes had the wrong sign.", "The highest power factor is sought among the dopings of 10¹⁷ to 10²¹ per cm³ that give the coefficient the carriers' own sign, and leave the Fermi level within 0.5 eV of the gap.", "Doping only moves the Fermi level in the static crystal's bands, which is crude at 10²¹ per cm³. Phonon drag and polarons are left out, and whether the crystal can be so doped or so heated isn't calculated.", "The remaining notes are on the crystal's structure and ground state.", "The gap in r²SCAN is typically 20 to 30% too narrow, by our tests."], "values": {"net_doping_per_cm3": [1e+18, 1e+19, 1e+20, 1e+21], "seebeck_coefficient_microvolt_per_K": {"300 K": [-474, -279, -109, -26], "600 K": [-564, -366, -180, -52], "900 K": [-616, -419, -227, -76]}, "seebeck_coefficient_with_scattering_by_density_of_states_microvolt_per_K": {"300 K": [-426, -234, -79, -16], "600 K": [-517, -321, -140, -32], "900 K": [-570, -372, -184, -49]}, "seebeck_coefficient_by_axis_microvolt_per_K": {"a": {"300 K": [-474, -279, -109, -26], "600 K": [-564, -367, -180, -52], "900 K": [-617, -419, -227, -77]}, "c": {"300 K": [-474, -279, -108, -26], "600 K": [-563, -366, -179, -52], "900 K": [-616, -418, -226, -76]}}, "conductivity_over_relaxation_time_1e18_per_ohm_m_s": {"300 K": [0.06, 0.6, 5.9, 56], "600 K": [0.059, 0.59, 5.9, 56], "900 K": [0.059, 0.58, 5.8, 56]}, "conductivity_over_relaxation_time_by_axis_1e18_per_ohm_m_s": {"a": {"300 K": [0.05, 0.5, 5.0, 47], "600 K": [0.05, 0.5, 4.9, 47], "900 K": [0.049, 0.49, 4.9, 47]}, "c": {"300 K": [0.08, 0.8, 7.9, 74], "600 K": [0.078, 0.78, 7.8, 74], "900 K": [0.077, 0.77, 7.7, 73]}}, "fermi_level_above_the_conduction_band_bottom_eV": {"300 K": [-0.08, -0.01, 0.08, 0.41], "600 K": [-0.21, -0.09, 0.06, 0.4], "900 K": [-0.36, -0.18, 0.02, 0.4]}, "conductivity_mass_in_electron_masses": {"300 K": [0.47, 0.47, 0.47, 0.5], "600 K": [0.48, 0.48, 0.48, 0.5], "900 K": [0.48, 0.48, 0.48, 0.51]}, "seebeck_mass_in_electron_masses": {"300 K": [0.86, 0.86, 0.86, 0.87], "600 K": [0.86, 0.86, 0.86, 0.88], "900 K": [0.86, 0.87, 0.87, 0.88]}, "highest_power_factor_over_relaxation_time_1e10_W_per_m_K2_s": {"300 K": 7.2, "600 K": 20, "900 K": 37}, "doping_at_that_power_factor_per_cm3": {"300 K": 7e+19, "600 K": 2e+20, "900 K": 4e+20}, "seebeck_coefficient_at_that_power_factor_microvolt_per_K": {"300 K": -130, "600 K": -131, "900 K": -132}, "gap_of_these_bands_eV": 2.95}, "structure": {"cell": {"a": 4.101, "c": 6.806}, "sites": [["Sr", "2a", 0, 0, 0], ["C", "4e", 0, 0, 0.408]], "relaxed_in": "r²SCAN", "starting_structure": "a calculated one from the Materials Project"}, "ground_state": {"method": "r²SCAN", "program": "dft", "energy_above_hull_meV_per_atom": 11, "magnetic_order": "none"}, "notes_on_the_results": {"notes": ["The bands are r²SCAN's, corrected by a fit to HSE06's own levels at 66 k-points. Near the edges the fit misses a point that is left out of it by about 2 meV, on average.", "The bands have a gap of 2.95 eV, against a gap of 2.00 eV in r²SCAN with spin–orbit coupling.", "Within 0.3 eV of their bottom, the conduction bands have minima at the zone-boundary point k = (0.5, 0.5, 0) (2 valleys). Here k is in the reciprocal axes of the conventional cell. Valleys with a barrier of under 15 meV between them count as one."]}, "run_times": {"this_property": ["r²SCAN+SOC single point with band energies, 4 runs (3 atoms, 144 k-points): from 5 s (bands at 18 k-points) to 12 s (bands at 190 k-points) on 4 vCPUs (AMD EPYC), summing to 31 s.", "Gaussian-process model of a hybrid's correction to the bands, 3 runs: 1 s each on 4 vCPUs (Intel Xeon), summing to 3 s.", "HSE06+SOC single point with band energies, 2 runs (3 atoms, 5×5×5 k-mesh, light settings): 13 s (bands at 28 k-points) and 13 s (bands at 20 k-points) on 16 vCPUs (AMD EPYC).", "BoltzTraP2, band interpolation and Boltzmann transport (3 atoms, 4 bands, 269 irreducible k-points): 8 s on 4 vCPUs (Intel Xeon).", "BoltzTraP2, band interpolation and search for valleys (3 atoms, 4 bands, 269 irreducible k-points): 4 s on 4 vCPUs (Intel Xeon).", "Together these used 10 vCPU-minutes."]}}